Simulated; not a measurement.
{"material": "amorphous Ge₄₃Te₃₆S₂₁", "family": "selector and phase-change alloys", "design": {"base": "Ge", "second": "S", "second_percent": 21, "third": "Te", "third_percent": 36, "fourth": null, "fourth_percent": 0}, "nominal_atomic_percent": {"Ge": 43.0, "S": 21.0, "Te": 36.0}, "method": "One cell of this glass, which learned potentials quenched from the melt and DFT then relaxed. One cell's values scatter about the glass's. The melts were cooled under a load, which was chosen to bring six trial glasses near their measured densities. So fast a quench leaves more disorder than a real glass has, and the composition may really crystallise or unmix. VASP then calculated the cells in r²SCAN+rVV10 at one k-point, without spin. A cell counts as relaxed if no force is over 0.15 eV/Å. A learned potential proposes how the ions follow a strain or a field, and directions in which it slides are pinned. That can leave one cell's modulus a fifth too high. The moduli are Voigt's averages, an upper bound. Neighbours are counted within 0.4 Å of the sum of their covalent radii but not across four-membered rings, and their means are over the atoms. The mean bond length averages each kind of bond's median. The formation energy is from the elements' crystals and molecules, whose runs had their own cutoff and k-meshes, with no correction. The electrons' responses are plain r²SCAN's. The spectrum is of independent electrons on a finer mesh, with the empty bands raised by HSE06's shift. Tauc's line is fitted where α is 100,000 to 400,000 per cm. The index is at 1550 nm, from that spectrum alone. The index leaves out the defects' absorption, below the Tauc gap or under 0.25 eV in r²SCAN. A nearly gapless cell's index can be a fifth from the others'.", "check_against_measurements": {"summary": "Against measurements on chalcogenide films and glasses, this method's mean error, and its root-mean-square error in a change, were: density 3% low and 4% (32 cases, and 1 with no value); Young's modulus 14% low and 20% (32 cases); index 7% high and 11% (18 cases); dielectric constant κ 4% high and 24% (8 cases, and 2 with no value); Tauc gap 22% low and 29% (27 cases). Over amorphous materials of all sorts, they were 1% high and 2% for 50 bond lengths, and 1% high and 13% for 53 coordination numbers. Between like materials the Tauc gap did no better than predicting no change. There were too few cases to judge dielectric constant κ. No formation energy or thermal conductivity was compared.", "properties": {"density": {"bar": "met", "least_change_taken_as_resolved": "10%"}, "Young's modulus": {"bar": "missed, with an error in a change of 20%, against a bar of 13% and 44% for predicting no change", "least_change_taken_as_resolved": "22%"}, "refractive index": {"bar": "missed, with an error in a change of 11%, against a bar of 3.5% and 22% for predicting no change", "least_change_taken_as_resolved": "13%"}, "mean bond length": {"bar": "missed, with an error in a change of 2.7% among films, against a bar of 2% and 22% for predicting no change", "least_change_taken_as_resolved": "4%"}, "mean coordination number": {"bar": "missed, with an error in a change of 13% (15% among films), against a bar of 10% and 69% for predicting no change", "least_change_taken_as_resolved": "17%"}}, "failed": {"Tauc gap, between like materials": "an error in a change of 29%, against a bar of 9% and 24% for predicting no change"}}, "atoms_in_the_cell": {"Ge": 43, "S": 21, "Te": 36}, "density_g_per_cm3": 4.711, "youngs_modulus_gpa": 27.316, "mean_coordination": 2.82, "mean_bond_length_angstrom": 2.539, "formation_energy_ev_per_atom": -0.046, "static_dielectric_constant": 21.225, "refractive_index": 3.77, "tauc_gap_ev": 0.606, "bulk_modulus_gpa": 19.978, "shear_modulus_gpa": 10.737, "electronic_dielectric_constant": 11.495, "hse06_gap_between_levels_at_gamma_ev": 1.004, "failures": [], "structure_from_the_learned_potential": {"cubic_cell_side_angstrom": 14.253, "positions_angstrom": {"Ge": [[8.763, 8.858, 4.253], [1.954, 10.787, 8.472], [9.566, 12.545, 2.682], [4.576, 5.665, 4.315], [1.06, 7.155, 7.277], [2.542, 11.999, 0.895], [4.292, 10.75, 11.506], [6.094, 1.297, 8.078], [11.062, 2.057, 12.257], [12.131, 6.752, 13.064], [2.838, 13.629, 8.459], [1.493, 5.872, 1.024], [14.189, 0.463, 12.171], [12.486, 4.458, 6.709], [5.426, 8.452, 11.979], [2.103, 9.766, 4.094], [0.782, 3.745, 3.927], [1.803, 7.777, 11.721], [5.919, 11.428, 3.22], [3.484, 7.797, 6.977], [7.091, 7.376, 13.984], [10.706, 6.214, 6.546], [13.899, 0.347, 5.848], [3.823, 0.171, 12.964], [10.896, 13.867, 1.067], [10.749, 12.489, 12.081], [8.76, 3.548, 7.818], [3.336, 2.937, 5.982], [13.276, 8.59, 2.388], [7.571, 13.929, 5.507], [9.845, 5.72, 2.824], [13.068, 9.185, 7.21], [11.628, 1.356, 4.861], [9.024, 9.545, 11.795], [11.152, 2.976, 1.357], [4.624, 4.273, 12.603], [14.101, 12.135, 5.394], [3.586, 2.752, 1.685], [1.496, 10.161, 13.836], [6.668, 7.5, 3.63], [7.481, 11.713, 9.908], [3.304, 0.799, 10.562], [8.733, 5.496, 10.749]], "S": [[1.199, 7.548, 2.439], [2.158, 5.08, 5.004], [10.56, 7.258, 4.486], [13.937, 7.892, 5.601], [0.612, 3.876, 1.717], [12.987, 2.084, 13.355], [7.877, 6.365, 1.963], [7.015, 2.809, 6.642], [12.045, 12.591, 13.912], [3.852, 9.448, 8.437], [12.885, 4.079, 4.524], [12.518, 11.259, 6.813], [8.29, 3.339, 9.947], [9.273, 8.031, 13.386], [4.377, 0.423, 6.93], [1.769, 11.104, 6.1], [0.359, 8.796, 8.813], [2.94, 8.473, 13.677], [5.267, 12.258, 10.094], [8.629, 5.64, 7.016], [3.934, 8.559, 4.938]], "Te": [[1.644, 1.286, 4.316], [4.083, 5.39, 0.91], [5.199, 2.952, 3.927], [4.97, 5.699, 7.055], [0.492, 0.747, 8.256], [7.182, 13.474, 2.193], [3.415, 12.247, 3.372], [9.248, 1.267, 14.092], [8.248, 11.935, 12.759], [11.324, 10.3, 10.789], [10.011, 10.051, 2.231], [1.671, 0.162, 0.27], [5.882, 9.26, 1.772], [1.67, 11.377, 11.504], [9.481, 3.288, 3.55], [5.471, 1.767, 14.206], [10.919, 8.14, 8.252], [12.034, 5.9, 1.397], [1.605, 2.503, 11.462], [11.242, 0.164, 10.446], [13.299, 9.378, 14.052], [8.717, 9.851, 6.68], [7.273, 8.755, 10.021], [10.192, 13.179, 5.128], [7.324, 4.833, 13.001], [8.146, 14.01, 8.225], [5.296, 2.396, 10.255], [0.212, 4.918, 8.324], [11.159, 4.617, 11.525], [4.041, 6.503, 10.809], [11.167, 2.432, 7.708], [12.741, 0.91, 2.344], [4.887, 12.066, 13.795], [6.443, 11.424, 5.823], [0.429, 5.653, 12.882], [13.814, 11.53, 2.899]]}}, "structure_relaxed_by_dft": {"cubic_cell_side_angstrom": 14.354, "positions_angstrom": {"Ge": [[7.859, 9.504, 3.859], [1.979, 10.753, 8.066], [9.742, 12.644, 2.893], [4.642, 5.49, 4.272], [1.31, 7.01, 7.073], [2.312, 12.062, 1.28], [4.314, 11.028, 11.533], [6.134, 1.508, 8.237], [11.12, 1.974, 12.537], [12.308, 6.618, 13.572], [2.917, 13.574, 8.472], [1.516, 5.819, 1.206], [14.189, 0.283, 12.403], [12.661, 4.539, 6.897], [5.236, 8.677, 11.524], [2.814, 9.984, 3.607], [0.902, 3.637, 4.145], [1.419, 7.826, 11.872], [6.374, 11.608, 3.893], [3.721, 7.855, 6.77], [6.605, 7.93, 13.501], [10.898, 6.303, 6.621], [14.122, 14.316, 5.772], [3.789, 0.103, 13.035], [10.966, 13.932, 1.189], [10.8, 12.608, 12.2], [8.799, 3.851, 8.051], [3.521, 2.496, 6.142], [13.417, 8.684, 2.216], [8.03, 14.209, 6.014], [10.156, 6.024, 3.147], [13.277, 8.899, 7.207], [11.868, 1.177, 5.115], [8.754, 9.872, 11.625], [10.839, 3.194, 1.5], [4.431, 4.344, 12.686], [14.305, 11.823, 5.19], [3.632, 2.645, 1.684], [1.432, 10.474, 13.764], [6.902, 7.249, 3.188], [7.527, 12.0, 9.617], [3.187, 0.727, 10.585], [8.744, 5.817, 11.073]], "S": [[1.21, 7.599, 2.458], [2.29, 4.988, 5.143], [10.668, 7.548, 4.759], [13.951, 7.465, 5.628], [0.758, 3.771, 1.921], [13.048, 1.974, 13.619], [8.733, 6.935, 1.75], [7.156, 2.944, 6.777], [12.019, 12.554, 14.111], [3.985, 9.566, 8.179], [13.101, 3.88, 4.768], [12.67, 10.922, 6.546], [7.944, 3.858, 10.087], [8.833, 8.426, 13.313], [4.665, 0.319, 6.965], [1.602, 10.339, 5.637], [0.659, 8.735, 8.64], [2.764, 8.66, 13.59], [5.301, 12.474, 10.096], [8.757, 5.823, 7.029], [4.301, 8.545, 4.713]], "Te": [[1.777, 1.116, 4.361], [4.073, 5.329, 1.008], [5.248, 2.757, 3.98], [5.187, 5.751, 7.009], [0.479, 0.468, 8.198], [7.382, 13.692, 2.703], [3.996, 12.548, 3.789], [9.215, 0.993, 14.185], [8.217, 12.346, 12.615], [11.136, 10.488, 10.718], [9.758, 10.184, 2.185], [1.655, 0.186, 0.261], [5.648, 8.824, 1.378], [1.759, 11.447, 11.167], [9.481, 3.653, 3.853], [5.47, 1.873, 14.092], [11.331, 7.909, 8.584], [12.349, 5.633, 1.789], [1.328, 2.313, 11.403], [11.477, 0.194, 10.612], [13.36, 9.306, 13.898], [8.741, 9.862, 6.336], [7.189, 8.837, 9.768], [10.489, 13.116, 5.378], [6.986, 5.322, 13.198], [8.329, 0.235, 8.843], [4.768, 2.74, 10.054], [0.406, 4.892, 8.404], [10.964, 4.562, 12.161], [3.762, 6.66, 10.786], [11.19, 2.707, 8.097], [12.591, 1.182, 2.453], [4.807, 12.127, 13.906], [6.783, 11.786, 6.632], [0.439, 5.501, 13.19], [13.929, 11.523, 2.621]]}}, "run_times": ["melt and quench on a learned NEP in LAMMPS, and an anneal on PET-MAD-S 1.6, 6 runs (100 atoms): 740 to 1,428 s each on 4 vCPUs (AMD EPYC, Intel Xeon).", "r²SCAN+rVV10 relaxation in VASP, 6 runs (100 atoms): 584 to 1,436 s each on 16 vCPUs (AMD EPYC, Intel Xeon).", "r²SCAN response to a field in VASP, with no result: 222 s on 16 vCPUs (AMD EPYC).", "r²SCAN+rVV10 elastic constants in VASP, 6 runs (100 atoms): 549 to 1,567 s each on 16 vCPUs (AMD EPYC, Intel Xeon).", "HSE06 levels in VASP, 4 runs (100 atoms): 179 to 328 s each on 16 vCPUs (AMD EPYC).", "r²SCAN optical spectrum in VASP, 4 runs (100 atoms): 441 to 985 s each on 16 vCPUs (AMD EPYC, Intel Xeon).", "r²SCAN response to a field in VASP, 3 runs (100 atoms): 3,383 to 5,548 s each on 16 vCPUs (AMD EPYC).", "r²SCAN+rVV10 force constants in VASP, 3 runs (100 atoms): 565 to 914 s each on 16 vCPUs (AMD EPYC, Intel Xeon)."]}